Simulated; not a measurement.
{"formula": "C12H20Ca2CuN6O22", "space_group": "P-1", "property": "magnetic ordering temperature, exchange couplings and magnons", "method": {"name": "r²SCAN+U+rVV10 (U = 3 eV on Cu) fit to collinear orders' energies, with a classical Monte Carlo", "program": "The DFT code and UppASD 6.0.2", "known_error": "Our tests had too few crystals with such spins to give its error."}, "notes": ["These values belong to the calculated collinear order, which may well not be the real one, and another order would have others.", "The couplings are from the energies of collinear orders, with the relaxed crystal held. 12 runs were made, in cells of up to 126 atoms. The k-meshes have 8 to 12 points.", "The remaining notes are on the crystal's structure and ground state.", "In our tests on ten oxides and oxychlorides of divalent Cu, the gap in r²SCAN with a U missed measured ones by 0.4 eV on average, and was from 1.0 too narrow to 0.4 too wide.", "r²SCAN+U+rVV10 can choose the wrong magnetic order, or give one to a crystal that really has none."], "caution": "Some of these results are doubtful; see the notes after them.", "values": {"curie_temperature_K": null}, "structure": {"cell": {"a": 7.349, "b": 8.452, "c": 9.924, "alpha": 94.57, "beta": 104.44, "gamma": 97.09}, "sites": [["Ca", "2i", 0.2995, 0.3242, 0.4996], ["Cu", "1a", 0, 0, 0], ["C", "2i", 0.1085, 0.8533, 0.2403], ["C", "2i", 0.1651, 0.7552, 0.1297], ["C", "2i", 0.2073, 0.7428, 0.9076], ["C", "2i", 0.2331, 0.6104, 0.1482], ["C", "2i", 0.2496, 0.5271, 0.279], ["C", "2i", 0.2779, 0.5979, 0.9279], ["O", "2i", -0.0001, 0.1646, 0.425], ["O", "2i", 0.0232, 0.9714, 0.1983], ["O", "2i", 0.1122, 0.4271, 0.2841], ["O", "2i", 0.1492, 0.818, 0.361], ["O", "2i", 0.2103, 0.5529, 0.6006], ["O", "2i", 0.2991, 0.1964, 0.0677], ["O", "2i", 0.2946, 0.2615, 0.7457], ["O", "2i", 0.3954, 0.0872, 0.622], ["O", "2i", 0.4068, 0.5511, 0.3691], ["O", "2i", 0.4257, 0.0671, 0.8436], ["O", "2i", 0.465, 0.2002, 0.3486], ["N", "2i", 0.1473, 0.8167, 0.0072], ["N", "2i", 0.285, 0.5303, 0.0449], ["N", "2i", 0.3715, 0.1384, 0.7392], ["H", "2i", -0.0104, 0.0762, 0.3527], ["H", "2i", 0.0696, 0.8666, 0.5065], ["H", "2i", 0.0955, 0.5793, 0.6223], ["H", "2i", 0.1952, 0.7957, 0.8107], ["H", "2i", 0.2945, 0.6529, 0.6052], ["H", "2i", 0.2938, 0.3096, 0.0527], ["H", "2i", 0.3223, 0.534, 0.8455], ["H", "2i", 0.3542, 0.1536, -0.0051], ["H", "2i", 0.4125, 0.1927, 0.2463], ["H", "2i", 0.5085, 0.0967, 0.3655]], "relaxed_in": "r²SCAN+U+rVV10 (U = 3 eV on Cu)", "starting_structure": "a measured one from the Crystallography Open Database"}, "ground_state": {"method": "r²SCAN+U+rVV10", "program": "dft", "energy_above_hull_meV_per_atom": 253, "magnetic_order": "ferromagnetic", "kind_of_order_is_decided_in_this_method": false}, "notes_on_the_results": {"notes": ["The fit is too poor for any of the figures below to be given as a value. Such a misfit comes from couplings of more than two spins, from orbitals that are filled differently in different orders, or from longer couplings than could be fitted.", "They are fitted to E = −Σ J e·e over pairs of unit vectors, so a positive J favours parallel spins. There are 3 couplings, out to 9.9 Å, which take in those of longer bonds. Of the couplings, 1 is too small to tell from none, and taken as none. The fit misses the energies by 0.00 meV per spin, where those energies span 0.01 meV per spin. The spins are Cu 1.0 μB, by the orders' net moments.", "No coupling reaches 0.01 meV, so its spins are as good as free, and there are no values.", "The remaining notes are on the crystal's structure and ground state.", "Its volume ends 7% smaller than in the measured structure from which it began. The calculation leaves out thermal and zero-point expansion.", "The lowest calculated mixture of competing phases rests on the fitted energy of Cu, with which that metal's compounds are usually off by 0.1 eV for each of its atoms, and seldom by over 0.3. Alloys and other metal-rich compounds of Cu are left out in r²SCAN+U+rVV10, and one of them might lower the mixture.", "The magnetic order is undecided, since the lowest states are too close to rank with confidence. The spins lie 7.3 Å or more apart and hardly couple, so they would be paramagnetic at all but the lowest temperatures."]}, "run_times": {"this_property": ["r²SCAN+U+rVV10 single point, 12 runs (126 atoms, spin-polarised): from 23 s to 50 s (both of those: 12 k-points) on 16 vCPUs (AMD EPYC), summing to 6.9 min."]}}